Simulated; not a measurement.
{"formula": "BaSe", "space_group": "Fm-3m", "property": "the optical frequencies, with the atoms that move in each", "method": {"name": "lattice dynamics at Γ, starting from the crystal as relaxed in RPBE", "program": "our DFT code", "run_in": "RPBE", "as_run": ["Our DFT code calculated the vibrations at Γ by perturbation theory in RPBE, for the relaxed crystal."], "in_general": "The harmonic frequencies at the zone centre of the primitive cell are calculated in the ground state's own method and magnetic order, for a metal or an insulator. They leave out the longitudinal shift, anharmonicity and the rest of the zone, so they can't show that a crystal is stable. Against 15 or more crystals' measurements, r²SCAN's and HSE06's highest frequency was typically 2 or 3% off, more if soft. Our DFT code gives the force constants, or VASP the forces on displaced atoms, from which our own scripts take them. The scripts impose the crystal's symmetry and the acoustic sum rule, and find the modes."}, "notes": ["Our DFT code calculated the vibrations at Γ by perturbation theory in RPBE, for the relaxed crystal."], "values": {"lowest_optical_vibration_at_Γ_in_cm⁻¹": 91, "highest_vibration_at_Γ_without_the_longitudinal_shift_in_cm⁻¹": 91}, "structure": {"cell": {"a": 6.748}, "sites": [["Ba", "4a", 0, 0, 0], ["Se", "4b", 0.5, 0.5, 0.5]], "relaxed_in": "RPBE", "starting_structure": "a measured one from the Crystallography Open Database"}, "notes_on_the_results": {"notes": ["Optical vibrations at Γ in cm⁻¹: 91 (×3). Its kinetic energy is 63% Se and 37% Ba. In a polar crystal these are the transverse frequencies.", "Each element's frequency in cm⁻¹, if one of its atoms moved in every primitive cell, all in step, with the other atoms held, as a root mean square over sites and directions: Ba 55 and Se 72. The root mean square of all the frequencies at Γ, with the three acoustic ones as zero, is 64 cm⁻¹."]}, "run_times": {"this_calculation": ["Our DFT code, RPBE DFPT Γ-point phonons with their ground state (2 atoms, 6×6×6 k-mesh): 3 s on 4 vCPUs (Intel Xeon)."]}}